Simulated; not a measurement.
{"formula": "BaRh3Si2", "space_group": "Imma", "property": "relaxed structure and formation energy", "method": {"name": "r²SCAN", "program": "dft", "known_error": "On alloys and other crystals with few anions or none in our tests, it missed measured formation enthalpies by 0.05 eV per atom and volumes by 1.5% on average. Its competing phases and elements may have used one too. Put on one zero, their energies agreed within 0.13 meV per atom in nine of ten, but about one magnetic run in fifty ended in another state."}, "notes": ["A learned potential took the relaxation's first steps, and DFT finished it. No distortion of lower symmetry was looked for, except any that an order of spins or orbitals brings, so the crystal may be unstable against one.", "The hull is built from a list of measured and predicted phases of these elements, in the same method. Most of those were relaxed by a learned potential and then loosely by DFT, which in a few left the potential's cell as it was.", "In our tests the cohesive energies of 22 transition metals missed by 0.4 eV per atom on average, and a compound carries its elements' errors in proportion.", "The states at the Fermi level are averaged over about 0.1 eV.", "A label such as Rh1 counts that element's sites, in the structure's order.", "The formation energy is relative to bcc Ba, fcc Rh and diamond Si."], "caution": "Some of these results are doubtful; see the notes after them.", "structure": {"cell": {"a": 7.026, "b": 10.118, "c": 5.785}, "sites": [["Ba", "4e", 0, 0.25, 0.7236], ["Rh", "4c", 0.25, 0.25, 0.25], ["Rh", "8f", 0.2814, 0, 0], ["Si", "8h", 0, 0.077, 0.2053]], "relaxed_in": "r²SCAN", "before_relaxation": {"source": "a calculated one, made by putting other elements into a structure from the Materials Project or the Crystallography Open Database and relaxing it with the learned potential PET-OMat", "space_group": "Imma", "cell": {"a": 7.088, "b": 10.181, "c": 5.843}, "sites": [["Ba", "4e", 0, 0.25, 0.7306], ["Rh", "4c", 0.25, 0.25, 0.25], ["Rh", "8f", 0.2781, 0, 0], ["Si", "8h", 0, 0.0791, 0.2115]]}}, "values": {"formation_energy_eV_per_atom": -0.877, "energy_above_hull_meV_per_atom": 0, "cohesive_energy_eV_per_atom": 5.49, "band_gap_eV": 0.0, "states_at_fermi_level_per_eV_per_atom": 0.33, "unenhanced_sommerfeld_coefficient_mJ_per_K2_per_mol_of_atoms": 0.77, "density_g_per_cm3": 8.11, "volume_Å3_per_atom": 17.13, "magnetic_order": "none", "dimensions_of_bonding": 3, "is_polar": false, "nearest_neighbours_Å": {"Rh–Si": 2.42, "Ba–Rh": 3.23}, "neighbours": {"Ba": "12 Rh at 3.23 to 3.59 Å, 6 Si (2 at 3.29, 2 at 3.33 and 2 at 3.47 Å) and 2 Ba at 3.53 Å", "Rh1": "4 Si at 2.49 Å, 4 Rh at 2.92 Å and 4 Ba (2 at 3.25 and 2 at 3.52 Å) [2 more Rh at 3.51 Å]", "Rh2": "4 Si (2 at 2.42 and 2 at 2.43 Å), 5 Rh (2 at 2.92, 2 at 2.93 and 1 at 3.07 Å) and 4 Ba (2 at 3.23 and 2 at 3.59 Å)", "Si": "6 Rh (2 at 2.42, 2 at 2.43 and 2 at 2.49 Å), 1 Si at 2.84 Å and 3 Ba (1 at 3.29, 1 at 3.33 and 1 at 3.47 Å)"}, "lowest_mixture_of_other_formulas": [{"formula": "BaRh2Si2", "space_group": "P2_1/c", "share_of_atoms": 0.53, "formation_energy_eV_per_atom": -0.959, "structure_is_from": "the Materials Project"}, {"formula": "BaRh12Si6", "space_group": "R-3m", "share_of_atoms": 0.288, "formation_energy_eV_per_atom": -0.774, "structure_is_from": "Alexandria"}, {"formula": "Ba3Rh7Si2", "space_group": "R-3m", "share_of_atoms": 0.182, "formation_energy_eV_per_atom": -0.565, "structure_is_by_analogy": true}], "energy_above_that_mixture_meV_per_atom": -43}, "notes_on_the_results": {"notes": ["Learned potentials relaxed some other structures of this formula and put them higher, and DFT didn't calculate them, so one may still be lower. The nearest is in space group P6/mmm, and is estimated to lie about 15 meV per atom higher.", "The relaxed crystal is itself among the listed phases, one built by analogy with a form of LaRh₃Si₂.", "No lower state came from starting with parallel or opposed spins."]}, "run_times": {"relaxation_and_ground_state": ["The learned potential PET-MAD, first guess at the structure, which DFT may not use (12 atoms): 17 s on 4 vCPUs (AMD EPYC).", "r²SCAN single point, 7 runs (12 atoms): from 7 s (180 k-points, light settings) to 27 s (160 k-points, spin-polarised, light settings) on 4 vCPUs, summing to 1.9 min.", "r²SCAN single point, 5 runs (spin-polarised, light settings): from 9 s (12 atoms, 160 k-points) to 31 s (24 atoms, 90 k-points) on 16 vCPUs, summing to 89 s.", "r²SCAN relaxation (12 atoms, 192 k-points, 5 steps): 18 s on 4 vCPUs (AMD EPYC 9R45).", "r²SCAN single point with band energies (12 atoms, 240 k-points, bands at 188 k-points): 21 s on 4 vCPUs (AMD EPYC 9R45).", "Together these used 35 vCPU-minutes."]}}